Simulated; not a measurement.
{"formula": "Ca2SiS4", "space_group": "Pnma", "property": "point defect", "of": {"defect": "Si vacancy"}, "method": {"name": "HSE06 supercell at one k-point, with the atoms held where r²SCAN left them after a search in PBEsol, and corrected for its size", "program": "VASP 6.6.1, with our DFT code for the band gap and the permittivities, and pydefect 0.10.1 for the correction"}, "notes": ["Charges from +2 to −4 were calculated, in a supercell of 56 atoms whose images lie 10.3 Å apart. There, at one mean-value k-point, away from Γ, VASP relaxed 49 defect structures with PBEsol, and then, with r²SCAN, the best at each charge that the defect held. A relaxation stops, often at its first step in the second functional, once it is predicted to gain under 4 meV more in the first or 8 meV in the second, and that gain is counted. One that runs out of steps may have up to 50 meV left. The size correction (after Kumagai and Oba) uses a static permittivity of 7.5 to 8.0 by axis.", "The remaining notes are on the crystal's structure and ground state.", "The gap in r²SCAN is typically 20 to 30% too narrow, by our tests."], "caution": "Some of these results are doubtful; see the notes after them.", "values": {"stable_charges": null, "transition_levels": null}, "structure": {"cell": {"a": 13.585, "b": 8.19, "c": 6.218}, "sites": [["Ca", "4a", 0, 0, 0], ["Ca", "4c", 0.227, 0.25, 0.4828], ["Si", "4c", 0.4067, 0.25, 0.9055], ["S", "4c", 0.0532, 0.25, 0.7223], ["S", "4c", 0.4074, 0.25, 0.2455], ["S", "8d", 0.167, 0.5438, 0.2688]], "relaxed_in": "r²SCAN", "starting_structure": "a calculated one from the Materials Project"}, "ground_state": {"method": "r²SCAN", "program": "our DFT code", "energy_above_hull_meV_per_atom": 0, "magnetic_order": "none"}, "notes_on_the_results": {"notes": ["VASP then ran HSE06 on seven of the defect's structures and on the perfect cell, with the atoms held. Those are the states that were stable in r²SCAN or might become so, and the hybrid hasn't tested any other charge. The valence-band top is the perfect cell's highest level, moved by r²SCAN's step from its k-point to the true top, and the gap of 4.3 eV is HSE06's by our DFT code.", "Its levels in HSE06 aren't settled, since not every run finished soundly.", "Counting from the valence-band top, the study from r²SCAN's energies, in the same gap, has (+2/0) at 1.55 eV; (0/−2) at 2.59 eV; (−2/−3) at 2.94 eV; (−3/−4) at 3.01 eV.", "These further numbers aren't settled. By HSE06's own states, at +2, +1, 0, −1, −2 and −4, (+2/0) lies 1.64 eV above the valence-band top, (0/−2) lies 1.57 eV below the conduction-band bottom and (−2/−4) lies 1.14 eV below the conduction-band bottom.", "The remaining notes are on the crystal's structure and ground state.", "Learned potentials relaxed some other structures of this formula and put them higher, and DFT didn't calculate them, so one may still be lower."], "on_the_method": {"known_error": "This sort of defect wasn't checked systematically, but donors' levels deeper than 0.1 eV were 0.3 eV from measured ones on average, and anion vacancies' 0.5 eV."}}, "run_times": {"this_property": ["Our DFT code, r²SCAN single point (28 atoms, 18 k-points): 15 s on 4 vCPUs (Intel Xeon 6975P-C).", "Our DFT code, HSE06 single point with band energies (28 atoms, 8 k-points, bands at 1 k-point): 2.2 min on 16 vCPUs (AMD EPYC).", "Our DFT code, r²SCAN single point with band energies (28 atoms, 32 k-points, bands at 4 k-points): 11 s on 16 vCPUs (AMD EPYC).", "Our DFT code, r²SCAN DFPT Γ-point phonons, permittivity and Born charges with their ground state (28 atoms, 18 k-points, further k-points of its own for the field's response): 91 s on 16 vCPUs (AMD EPYC).", "pydefect, finite-size charge corrections, 51 runs: 2 to 3 s each on 4 vCPUs (AMD EPYC), summing to 1.9 min.", "Its runs, timed or not, include those on the perfect crystal, and the semilocal search for the defect's structures."]}}